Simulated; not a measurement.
{"formula": "AuIn3O6", "space_group": "P-1", "property": "refractive index and optical absorption", "method": {"name": "r²SCAN by independent particles, moved to HSE06's gap, without excitons, local fields, phonons or spin–orbit coupling", "program": "dft", "known_error": "In our tests on 54 crystals with direct gaps over 1.2 eV, it missed the refractive index measured below the gap by 3% on average, while Abbe numbers were about a quarter too high, and absorption near the edge was often only half the measured."}, "notes": ["If p, d or f levels of Au form a band edge, spin–orbit coupling mixes them, which can brighten a weak or forbidden transition, though not one that parity forbids, and can shrink the spread between polarisations.", "If this gap lies between the filled and the empty d levels of Au, excitations within that shell can absorb light far below it.", "The onsets share the error of HSE06's gap. In our one test on a compound with trivalent Cu, Ag or Au, the mixed-valent AgO, HSE06's gap was a few tenths of an eV narrower than the measured one, though it often overstates other metals' gaps between d levels.", "The remaining notes are on the crystal's structure and ground state.", "The gap of an oxide of Zn, Cd, In or tetravalent Sn in r²SCAN is often half the real one."], "values": {"refractive_index_at_long_wavelengths": 2.24, "electronic_permittivity": 5.02, "refractive_index_at_589_nm": 2.35, "refractive_index_at_589_nm_by_polarisation": {"at 32° from a": 2.1, "at 20° from c": 2.41, "at 8° from b": 2.51}, "birefringence_at_long_wavelengths": 0.336, "birefringence_at_589_nm": 0.41, "abbe_number": 14, "onset_of_direct_absorption_at_1_per_μm_eV": 3.24, "onset_above_band_gap_eV": 0.66, "onset_of_direct_absorption_at_10_per_μm_eV": 3.67, "direct_absorption_at_589_nm_per_μm": 0, "efficiency_of_an_ideal_solar_cell_0.5_μm_thick_by_direct_absorption_percent": 2.1}, "structure": {"cell": {"a": 3.348, "b": 5.414, "c": 6.964, "alpha": 88.53, "beta": 78.33, "gamma": 89.06}, "sites": [["Au", "1a", 0, 0, 0], ["In", "1b", 0, 0, 0.5], ["In", "2i", 0.3833, 0.5277, 0.7626], ["O", "2i", 0.1162, 0.1949, 0.2223], ["O", "2i", 0.1775, 0.6717, 0.0938], ["O", "2i", 0.4715, 0.255, 0.5409]], "relaxed_in": "r²SCAN", "starting_structure": "a calculated one, made by putting other elements into a structure from the Materials Project or the Crystallography Open Database and relaxing it with the learned potential PET-OMat"}, "ground_state": {"method": "r²SCAN", "program": "dft", "energy_above_hull_meV_per_atom": 31, "magnetic_order": "none"}, "notes_on_the_results": {"notes": ["Every transition is moved up by 0.96 eV, which makes the least direct gap 2.94 eV, as in HSE06. The band gap in HSE06 is 2.58 eV, and without phonons nothing is absorbed between the two.", "The transition across r²SCAN's least direct gap, at Γ, is forbidden or nearly so: its Kane energy 2|p|²/m is under 0.01 eV. The first transition at that point whose mean Kane energy is 1 eV or more lies 0.36 eV higher.", "Some polarisation reaches 1 per μm at 3.22 eV, and at 3.55 eV all of them do, a spread of 0.33 eV. The first polarisation lies at 20° from c and the last at 31° from a, 83° apart.", "Up to 10 eV, the mean ε₂, smoothed, has peaks of 4.5 at 4.3 eV and 4.9 at 5.2 eV.", "Sunlight (AM1.5G) offers 5.2 mA/cm² above the band gap of 2.58 eV, of which a film 500 nm thick on a mirror, with no reflection at its front, absorbs 1.0 by direct transitions. With only the radiative loss of a perfect absorber with that gap, a film's efficiency would be 2.1%. With so indirect a gap a real film also absorbs with a phonon's help, as silicon does, and could be far more efficient.", "In hindsight, the test on AgO probably shows no error of HSE06's."]}, "run_times": {"this_property": ["HSE06 single point with band energies (10 atoms, 84 k-points, bands at 8 k-points): 15 s on 16 vCPUs (AMD EPYC).", "r²SCAN single point with independent-particle optics, 2 runs (10 atoms, 140 k-points): 19 s (1 k-point for the optics, 15 empty bands) and 3.3 min (29 empty bands) on 4 vCPUs (AMD EPYC).", "Together these used 18 vCPU-minutes."]}}